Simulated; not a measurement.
{"formula": "MgNi7Sb2", "space_group": "I4/mmm", "property": "optical response and colour of a metal", "method": {"name": "r²SCAN", "program": "dft", "known_error": "In our tests on 21 metals, its reflectance near 633 nm missed the measured one by 4 percentage points in the median, but by 19 to 28 in copper, TiN and AuAl₂, and in an earlier test by 38 in VN."}, "notes": ["The spectrum is that of independent particles, without local fields or spin–orbit coupling. The free electrons' damping isn't calculated, but taken as 0.1 eV. The transitions between bands are smeared by 0.1 eV, and their lifetimes, which would smooth peaks and dips, are left out.", "A reflectance is a flat surface's at normal incidence, and the colour is that of its mirror reflection in daylight. They and ε are means over polarisations. The film is free-standing and has that mean ε, and the sunlight is AM1.5G. The sphere is far smaller than the wavelength, and a value for a range is a mean over photon energy.", "These are the figures of the magnetic order that is given, and can change much with that order. The plasma energy and colour can be far off if the moments are false.", "The lowest plasmon is taken as the first energy at which ε₁ rises through zero with an ε₂ under 2, or under 5 if that zero is sharp. The strongest peak of energy loss can lie far higher. Over 8 eV ε₁ often grazes zero, so the plasmon can be many eV wide, and another zero could have counted. Its energy hasn't been tested against measurement."], "caution": "The crystal's structure or ground state is in some doubt; see the notes after the results.", "values": {"unscreened_plasma_energy_of_free_electrons_eV": 4.19, "polarisation_of_plasmon_and_onset": "none, as they are those of the mean ε", "lowest_plasmon_eV": 16.53, "interband_onset_eV": null, "reflectance_percent": {"450 nm": 54, "550 nm": 62, "633 nm": 68, "650 nm": 68}, "permittivity_at_633_nm": {"ε1": -12, "ε2": 18}, "interband_ε2": {"0.5 eV": 65, "0.75 eV": 64, "1 eV": 52, "1.25 eV": 43, "1.5 eV": 35, "2 eV": 17, "3 eV": 9.6, "5 eV": 7.6}, "plasmonic_quality_−ε1/ε2_at_633_nm": 0.68, "colour_CIELAB": {"L*": 83, "a*": 0, "b*": 8, "C*": 8}, "sunlight_absorbed_by_an_opaque_piece_percent": 34, "daylight_through_a_10_nm_film_percent": 27, "width_of_hyperbolic_range_eV": 0.0, "absorption_of_a_small_sphere_in_water_um2_per_um3": {"400 to 700 nm": 20, "700 to 1350 nm": 3.5}, "mean_interband_ε2_from_800_to_2500_nm": 51}, "structure": {"cell": {"a": 3.618, "c": 21.394}, "sites": [["Mg", "2a", 0, 0, 0], ["Ni", "2b", 0, 0, 0.5], ["Ni", "4d", 0, 0.5, 0.25], ["Ni", "8g", 0, 0.5, 0.0836], ["Sb", "4e", 0, 0, 0.3331]], "relaxed_in": "r²SCAN", "starting_structure": "a guess, made by putting other elements into a known structure and scaling its cell"}, "ground_state": {"method": "r²SCAN", "program": "dft", "energy_above_hull_meV_per_atom": 164, "magnetic_order": "ferromagnetic", "kind_of_order_is_decided_in_this_method": false}, "notes_on_the_results": {"notes": ["The free electrons' plasma energy is 4.19 eV (4.2 across c and 4.3 along c). With the transitions between bands, the lowest plasmon lies at 16.53 eV, where the mean ε₁ rises through zero and ε₂, with the free electrons' part, is 1.0.", "The mean ε₂ of the transitions between bands is already over 1 at 0.3 eV, the lowest energy that is looked at, so no onset is given. A clear window, in which it stays under 1 just above the plasmon, is looked for only where the plasmon lies under 5 eV.", "At 633 nm, depending on the polarisation, it reflects 66% across c and 71% along c, a contrast of 5 points.", "The absorption of a small sphere of it in water has no strong, clear peak between 0.5 and 5 eV, but rises to 69 μm² per μm³ by 5 eV. The sphere's plasmon needs ε₁ near −3.5 and a small ε₂.", "From 3.72 eV to 4.54 eV, ε₁ is negative for one polarisation and positive for another. But to count as hyperbolic it has to be larger in size than ε₂ in both, and no such range is 0.05 eV wide. Within that stretch it comes nearest at 4.08 eV, where ε is 1.1 + 8.6i across c and −3.6 + 6.9i along c.", "The remaining notes are on the crystal's structure and ground state.", "The magnetic order is undecided, since the lowest states are too close to rank with confidence. DFT often gives a metal weak moments that the real one lacks, so this one's may not be real."]}, "run_times": {"this_property": ["r²SCAN single point with independent-particle optics (10 atoms, 784 k-points, 392-point k-mesh for the optics, 164 bands, k·p interpolation between the k-points, spin-polarised): 67 s on 16 vCPUs (AMD EPYC)."]}}